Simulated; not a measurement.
{"film": "amorphous InGaZnO₄ of low density (5.53 g/cm³)", "defect": "an oxygen vacancy", "method": "Plane-wave PAW DFT in VASP 6.6.1, with the potentials In_d, Ga_d_GW, Zn, O and H, at 450 eV, in a periodic amorphous cell of about 72 metal atoms, made self-consistent at the one k-point (¼, ¼, ¼). Each run begins with a rough one in PBEsol, which in a charged cell gives a BRMIX warning, as it starts from neutral atoms. Every run is a single point at a structure that r²SCAN relaxed in our DFT code, in a cell that a learned potential had quenched. A defect's structure is a minimum from a search about one site. It needn't be the lowest there, nor its charge the stable one. The cell has one defect for about 100 O, and a uniform background cancels any charge. Its O are matched to the perfect film's by the least movement, which also names any vacant site, and a distance from the defect is from the nearest of that site and its H. r²SCAN and LAK are meta-GGAs, and HSE06 is a screened hybrid. A quadrupole coupling, as NMR sees it, is C_Q = eQV_zz/h, where V_zz is the largest principal value in size of the electric field gradient at the nucleus, with the atoms at rest and no spin. η is that tensor's asymmetry, from 0 to 1, and near 1 the sign of C_Q means little. Q is 2.85783 for ²H, −25.58 for ¹⁷O, 772 for ¹¹⁵In, 107 for ⁷¹Ga and 122 for ⁶⁷Zn, in mb (Pyykkö, Mol. Phys. 116, 1328, 2018), the last good to 8%. The cores are frozen, so their polarisation is left out. The atoms described are any H, any hydroxyl's O, the nearest metal to any H on metal and, where electrons are trapped, the nearby metal or pair of metals whose spheres gain most s electrons in r²SCAN. Beside an H, those must also match the metals that hold the electrons in our DFT code. If that leaves no O or no metal, the most changed one is added, which is that within 4 Å whose 1s level the defect moves most, up or down. In, Ga and Zn count as bonded to O within 2.65, 2.35 and 2.5 Å, and to H within 2.45, 2.2 and 2.25, and H to O within 1.3.", "film's_making": "The film is modelled by 8 cubic, periodic and stoichiometric cells of 168 atoms, with no surface and no hydrogen of their own. A learned potential cooled each from a melt, at 10 K/ps from 1,900 to 700 K, in a swollen box that it then released, which left it less dense, with wider voids. r²SCAN relaxed the cells to zero pressure, though a cube keeps a shear stress of about 1 GPa, and aged them: it put a vacancy (neutral, and +2) or a proton at each O, or a hydride beside each metal atom, relaxed, undid that and relaxed again, and kept any form that was over 0.04 eV lower with no O–O or metal–metal bond. A wider search can still find lower ones. A sputtered or ALD film isn't made so, and its structure may differ.", "known_errors": "Against PySCF's r²SCAN with all electrons in 11 small molecules, the gradients at In, Ga and Zn were on average 10 to 12% too small with the usual potentials, and 2 to 4% with semicore ones, which free the next s and p shells. With either they were about 4% too small at O, and 3% too large at H. In four cells of amorphous InGaZnO₄, semicore potentials raised In's by 10%, Ga's by 9% and Zn's by 4%. No value here is corrected for that. In five defects' cells with the usual potentials, a cutoff of 600 eV or four k-points moved an element's in r²SCAN by under 1% on average. No larger cell was tried, and no second code has repeated a film.", "lab_check": "Against seven measured couplings of Zn, Ga and O in crystalline oxides and hydroxides, r²SCAN's median miss was 20%, which misses our bar of 15%, LAK's 20% and HSE06's 18%. r²SCAN's were 20 to 26% too small at three Ga, 43% at the one Zn, and up to 17% too large at three O. With semicore potentials, which we tried afterwards, its median miss was 18%. We found none at In or H, or in a film.", "series": "Quadrupole couplings: oxygen vacancies in amorphous InGaZnO₄ of low density (5.53 g/cm³)", "cell": {"name": "cell 3, site 84", "atoms_with_no_defect": "In24 Ga24 Zn24 O96", "side_Å": 13.13, "film's_density_g/cm³": 5.53}, "charge": "0", "metals_about_the_vacant_site_in_the_perfect_film": "In3Ga", "atoms_within_4_Å_of_the_defect_or_described_below,_by_their_numbers_in_this_cell,_xyz_in_Å": "the vacant site: 0.00 0.00 0.00; In 13: 0.06 -0.31 1.51; Ga 38: -1.80 0.13 -0.25; O 139: 1.77 1.26 1.07; In 15: 1.47 1.82 -1.03; In 1: 1.90 -1.81 -0.60; O 160: 1.10 -2.06 1.36; O 125: 2.32 -0.06 -1.58; O 144: 0.15 -2.23 -1.76; O 106: -2.00 -0.09 -2.15; O 79: -2.47 1.85 -0.56; O 152: -1.64 -0.68 2.69; Ga 24: 0.62 2.50 1.97; O 72: 0.51 3.33 0.16; Ga 37: -0.99 -1.40 -2.98; O 98: 0.40 2.02 -2.80; O 143: -3.42 -0.54 0.38; O 133: 0.38 1.09 3.29; O 77: -1.28 2.72 2.06; O 145: 3.69 -0.99 0.82", "about_this_form": ["The film doesn't go back once this defect is undone, so its changes include a lasting rearrangement."], "nuclei": [{"nucleus": "¹⁷O of atom 143", "is": "the most changed O within 4 Å", "neighbours_(and_how_many_O_each_metal_has)": "Ga at 1.83 Å (4 O), Ga at 1.87 Å (3 O), Zn at 1.90 Å (4 O)", "from_the_defect_Å": 3.48, "in_the_perfect_film": "Ga at 1.84 Å (4 O), Ga at 1.84 Å (4 O), Zn at 1.93 Å (4 O)", "moved_from_there_Å": 0.09, "in_the_perfect_film_in_r²SCAN": {"C_Q_MHz": 6.09, "η": 0.67}, "C_Q_MHz": {"r²SCAN": 5.61, "LAK": 5.16, "HSE06": 5.84}, "η": {"r²SCAN": 0.55, "LAK": 0.58, "HSE06": 0.54}}, {"nucleus": "¹¹⁵In of atom 13", "is": "a metal with a share of the trapped electrons", "neighbours": "O at 2.04, 2.10, 2.29 and 2.37 Å; nearest metal Ga at 2.59 Å", "from_the_defect_Å": 1.54, "in_the_perfect_film": "O at 2.05, 2.09, 2.19, 2.21, 2.26 and 2.32 Å; nearest metal Ga at 2.90 Å", "moved_from_there_Å": 0.87, "s_electrons_gained_in_r²SCAN": 0.1, "in_the_perfect_film_in_r²SCAN": {"C_Q_MHz": 225, "η": 0.73}, "C_Q_MHz": {"r²SCAN": 219, "LAK": 223, "HSE06": 232}, "η": {"r²SCAN": 0.78, "LAK": 0.81, "HSE06": 0.79}}, {"nucleus": "⁷¹Ga of atom 38", "is": "a metal with a share of the trapped electrons", "neighbours": "O at 1.87, 1.87 and 1.93 Å; nearest metal In at 2.59 Å", "from_the_defect_Å": 1.82, "in_the_perfect_film": "O at 1.81, 1.84, 1.86 and 1.93 Å; nearest metal Ga at 2.74 Å", "moved_from_there_Å": 0.1, "s_electrons_gained_in_r²SCAN": 0.1, "in_the_perfect_film_in_r²SCAN": {"C_Q_MHz": -24.1, "η": 0.47}, "C_Q_MHz": {"r²SCAN": -21.7, "LAK": -23.4, "HSE06": -22.4}, "η": {"r²SCAN": 0.61, "LAK": 0.57, "HSE06": 0.61}}], "other_atoms_within_4_Å": {"columns": "the atom (and its neighbours), its distance from the defect in Å, C_Q in MHz in the perfect film in r²SCAN, the same here in r²SCAN, LAK and HSE06, and η here in r²SCAN", "rows": ["O 139 (In3Ga) 2.43 2.14 2.36 2.24 2.44 0.20", "In 15 (5 O, was 6 O) 2.56 131 186 184 196 0.47", "In 1 (5 O) 2.70 152 -256 -254 -271 0.34", "O 160 (In3) 2.70 3.14 2.92 2.69 3.05 0.72", "O 125 (In2Ga) 2.80 5.69 6.56 6.14 6.81 0.11", "O 144 (InGaZn) 2.84 4.85 4.91 4.42 5.13 0.62", "O 106 (Ga3) 2.94 5.99 6.07 5.67 6.26 0.46", "O 79 (InGa2) 3.13 4.32 4.24 3.87 4.45 0.33", "O 152 (In3) 3.22 3.17 2.90 2.73 3.02 0.66", "Ga 24 (5 O) 3.24 -10.4 13.3 13.3 13.7 0.59", "O 72 (In3Ga) 3.37 -2.58 -2.23 -2.07 -2.35 0.36", "Ga 37 (4 O) 3.44 -16.9 -15.2 -15.2 -16.0 0.72", "O 98 (In2Zn) 3.47 5.22 5.05 4.69 5.28 0.46", "O 133 (In3Ga) 3.49 -2.41 -2.45 -2.34 -2.53 0.64", "O 77 (In3Ga) 3.65 1.43 1.40 1.39 1.43 0.54", "O 145 (In3Zn, was In2Zn) 3.91 4.84 -2.56 -2.45 -2.67 0.67"]}, "run_times": ["r²SCAN ground state, with core levels and field gradients, in VASP, 2 runs (167 to 168 atoms): 896 to 902 s each on 16 vCPUs (AMD EPYC).", "LAK ground state, with core levels and field gradients, in VASP (167 atoms): 1,071 s on 16 vCPUs (AMD EPYC).", "HSE06 ground state, with core levels and field gradients, in VASP (167 atoms): 2,794 s on 16 vCPUs (Intel Xeon)."]}